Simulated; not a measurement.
{"formula": "SrPdSn2Ge", "space_group": "I4mm", "property": "plasma frequency and Fermi velocity", "method": {"name": "r²SCAN", "program": "The DFT code and BoltzTraP2 26.3.1", "known_error": "In our tests on 28 metals, its plasma frequencies missed the measured ones by 13% in the median and were mostly too high, most of all in the magnets Fe and FeSn, at 1.7 and 2.6 times the measured."}, "notes": ["BoltzTraP2 interpolated the bands from 990 irreducible k-points. The sums over the Fermi surface are at 300 K, without spin–orbit coupling. The plasma frequency is Drude's, unscreened. All electrons are taken to have one mean free path λ, which isn't calculated. Correlations that make electrons heavier are left out."], "values": {"plasma_frequency_eV": 4.13, "rms_fermi_velocity_1e5_m_per_s": 7.28, "resistivity_times_mean_free_path_1e-16_ohm_m2": 22.6, "lowest_plasma_frequency_eV": 3.67, "highest_plasma_frequency_eV": 4.33, "resistivity_times_mean_free_path_along_best_axis_1e-16_ohm_m2": 21.5, "resistivity_times_mean_free_path_along_worst_axis_1e-16_ohm_m2": 25.3}, "structure": {"cell": {"a": 4.694, "c": 11.005}, "sites": [["Sr", "2a", 0, 0, 0], ["Pd", "2a", 0, 0, 0.3633], ["Sn", "4b", 0, 0.5, 0.2445], ["Ge", "2a", 0, 0, 0.586]], "relaxed_in": "r²SCAN", "starting_structure": "a calculated one from the Open Quantum Materials Database"}, "ground_state": {"method": "r²SCAN", "program": "dft", "energy_above_hull_meV_per_atom": 0, "magnetic_order": "none"}, "notes_on_the_results": {"notes": ["The plasma frequency is 4.33 eV in the ab plane and 3.67 along c, with a root mean square of 4.13. On their own k-mesh, these sums have 0.30 states per eV and atom at the Fermi level.", "The resistivity times λ is 21.5 × 10⁻¹⁶ Ω m² in the ab plane and 25.3 along c, with a harmonic mean of 22.6."]}, "run_times": {"this_property": ["r²SCAN single point with band energies, 5 runs (5 atoms, 400 k-points): from 17 s (bands at 66 k-points) to 43 s (bands at 320 k-points) on 4 vCPUs (AMD EPYC), summing to 2.7 min.", "r²SCAN single point with band energies, 2 runs (5 atoms, 400 k-points): 8 s (bands at 399 k-points) and 20 s (bands at 990 k-points) on 16 vCPUs (AMD EPYC).", "BoltzTraP2, band interpolation and Boltzmann transport, 4 runs (5 atoms, 4 bands): from 8 s (153 irreducible k-points) to 11 s (990 irreducible k-points) on 4 vCPUs (AMD EPYC), summing to 36 s.", "Together these used 21 vCPU-minutes."]}}